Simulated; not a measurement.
{"formula": "SrNiP", "space_group": "P2_13", "property": "orbital make-up of the electronic states", "method": {"name": "r²SCAN, with Löwdin's projections of the states", "program": "our DFT code", "known_error": "In our tests on 61 crystals, our DFT code and VASP agreed within 0.05 eV on a centre and 1 point on a share nine times in ten, but another choice of orbitals often changes a share by 10 to 60% of itself, and typically moves a centre by 0.1 eV, or by 0.3 for an early metal's d and 0.7 for a metal's p."}, "notes": ["Our DFT code projects the states on free atoms' orbitals, made orthogonal by Löwdin's method, and our own script averages over energy, so counts and shares are approximate.", "A shell's centre is the mean energy of the middle 80% of its filled states, over all its element's atoms, and its marks are the means around their 10% and 90% points. Its count includes its share of the bonds, so a formally empty shell has one too.", "Energies are from the Fermi level, and states are counted down to −12 eV, or −17 for P 3p. A shell may have gaps between its marks, so its centre is a mean and needn't be a level. Weight in a distant band can pull a mark far out, and the centre too.", "Densities of states are of both spins, and are converged to about 5%, except beside narrow peaks and in dips. Those at the Fermi level are averaged over about 0.1 eV, so beside a steep edge they take in its tail.", "The rest of the states lies in shells that aren't named, such as most elements' outer s, or in no orbital, as between the atoms. Most metals' empty p shells aren't projected on, so their neighbours' counts and shares take in part of that weight.", "The empty d shell of Sr is projected on for the shares, and not for the counts.", "The d shell of Sr is wide enough to take in part of the neighbours' states, so its weight at the Fermi level can be too high."], "caution": "The crystal's structure or ground state is in some doubt; see the notes after the results.", "values": {"filled_shells": {"Ni 3d": {"electrons_per_atom": 9.0, "centre_eV": -2.01, "lower_mark_eV": -3.9, "upper_mark_eV": -1.0}, "P 3p": {"electrons_per_atom": 4.4, "centre_eV": -3.58, "lower_mark_eV": -5.2, "upper_mark_eV": -0.9}}, "states_at_the_fermi_level_per_eV_per_atom": 0.31, "mean_states_per_eV_per_atom_in_ranges_from_the_fermi_level": {"−1.5 to 0 eV": 0.69, "−0.3 to 0 eV": 0.72, "0 to 0.3 eV": 0.23, "0 to 1.5 eV": 0.33}, "shares_at_the_fermi_level_percent": {"Ni 3d": 44, "P 3p": 27, "Sr 4d": 21, "the rest": 9}, "states_at_the_fermi_level_per_eV_per_atom_of_its_element": {"Sr 4d": 0.19, "Ni 3d": 0.4, "P 3p": 0.25}}, "structure": {"cell": {"a": 6.161}, "sites": [["Sr", "4a", 0.1167, 0.1167, 0.1167], ["Ni", "4a", 0.4021, 0.4021, 0.4021], ["P", "4a", 0.8347, 0.8347, 0.8347]], "relaxed_in": "r²SCAN", "starting_structure": "a calculated one from the Alexandria database"}, "ground_state": {"method": "r²SCAN", "program": "our DFT code", "energy_above_hull_meV_per_atom": 53, "magnetic_order": "none"}, "notes_on_the_results": {"notes": ["Within 1.5 eV of the Fermi level the density of states, per eV and atom and averaged over about 0.1 eV, is highest (1.70) at the lower end of that range. Unaveraged, it is under 0.002, as in a gap or a very light band, from about +0.80 to +1.10 eV.", "The remaining notes are on the crystal's structure and ground state.", "The crystal lies 53 meV per atom above another structure of this formula, one built by analogy with a form of BaPdP, in space group Cmce."]}, "run_times": {"this_property": ["Our DFT code, r²SCAN single point with density of states, 2 runs (12 atoms, 6×6×6 k-mesh, 11×11×11 k-mesh for the density of states): 23 to 30 s each on 16 vCPUs (AMD EPYC).", "Of these, the runs added for the analysis of the shells (methods run: r²SCAN) used 6.1 vCPU-minutes.", "Of these, the runs added for the analysis of the Fermi level (methods run: r²SCAN) used 8.0 vCPU-minutes.", "A calculation may also rest on runs that weren't added for it."]}}